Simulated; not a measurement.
{"molecule": "Ir(MeCp)(CO)2", "what": "How dicarbonyl(methylcyclopentadienyl)iridium ionises, takes up an electron and breaks into ions, in the gas", "formula": "C8H7IrO2", "ligands": {"MeCp": "methylcyclopentadienyl", "CO": "carbonyl"}, "about": "Each species is calculated as one molecule in vacuum, in its lowest form found. Molecules are chosen to fill series, and some have never been made.", "series": ["The ions of M(MeCp)(CO)2, in the gas", "The ions of Ir(CO)2X, in the gas", "The ions of Ir(MeCp)(CO)ₙ, in the gas", "Ions by the loss of MeCp from M(MeCp)(CO)2, in the gas", "Ions by the loss of X from Ir(CO)2X, in the gas", "Ions by the loss of MeCp from Ir(MeCp)(CO)ₙ, in the gas", "Ions by the loss of CO from M(MeCp)(CO)2, in the gas", "Ions by the loss of CO from Ir(CO)2X, in the gas"], "method": {"program": "PySCF 2.15.1, with density fitting. Our own code converges most of its orbitals, by direct minimisation, moves the atoms, and does some of its sums in a faster order.", "structures": "Relaxed in ωB97X-D3(BJ) and def2-TZVP (def2-SVP on C and H past 12 atoms), with core potentials beyond Kr, and with diffuse s and p functions for an anion. Differences of its forces gave the harmonic vibrations. Hirshfeld's charges and spins rest on spherical, spin-restricted Hartree–Fock atoms in their ground configurations, with fractional fillings.", "search": "A neutral's shapes, conformers and spins were searched with the learned potential OrbMol-v2, and then with DFT. Each ion was relaxed in its likely spins, first in def2-SVP, from the neutral's structure, from forms that the potential proposed and, with up to 8 atoms, from stretched and bent ones. It's the lowest form that any start reached, even if its bonds changed. Other isomers weren't searched for, and may lie lower.", "energies": "Differences of single points on those structures, with all electrons and scalar relativity (X2C), in x2c-TZVPPall with diffuse s, p and d functions (on H, x2c-TZVPall with a diffuse s). Each electronic state is the lowest found in ωB97X-D3(BJ), and the other methods start from it. Open shells are unrestricted, and so is a singlet where that was found to lower it. The main method is ωB97M-V, whose VV10 term is added after convergence, and B2GP-PLYP is a double hybrid. Each species has the spin that is lowest in ωB97M-V, unless all three other functionals put another lower. PBE0, and r²SCAN more so, tend to spread a hole or an extra electron too widely, which makes such ions too stable. An anion counts only if it holds its electron, in ωB97M-V and at its own structure, since the energy of one that doesn't depends on the basis.", "shared_terms": "Every method's value includes the same spin–orbit shift, from two-component X2C with Boettger's screening, in a split-valence basis, with 30% exact and 70% non-collinear Slater exchange, whose spin part is scaled where a transition metal's spin would otherwise change. In tests that scaling itself lowered a state by up to 0.14 eV (2% of an ionisation energy), and which states had it isn't recorded. The shift can also miss much of a degenerate level's lowering, which matters most in small radicals of heavy metals. Adiabatic values and thresholds are for 0 K, with the same unscaled zero-point energies. Vertical ones have none. An affinity is positive where the anion lies below the neutral.", "neutrals_whose_search_was_refined_in_PBE0-D3(BJ)_in_dft": ["Ir(MeCp)(CO)2", "Ir(CO)2", "MeCp", "Ir(MeCp)(CO)", "CO"]}, "checks_against_measurements": ["On 24 measured vertical ionisation energies of transition metals' compounds (d⁰ and d¹⁰ halides and oxides, metallocenes and two carbonyls), ωB97M-V is off by a mean of 0.22 eV (2.3%), which passes the limit of 5% that was set beforehand, as do its trends. It had no case like this one, so this counts as unchecked.", "On 23 measured adiabatic ionisation energies of transition metals' compounds (small oxides, carbonyls, Cp compounds and three monofluorides), ωB97M-V is off by a mean of 0.22 eV (2.9%), which passes the limit of 5% that was set beforehand, as do its trends. It had no case like this one, so this counts as unchecked.", "On 36 measured adiabatic electron affinities of transition metals' compounds (mostly oxides and carbonyls, with only two halides), ωB97M-V is off by a mean of 0.20 eV (9.8%), which passes the limit of 12% that was set beforehand, as do its trends. It had no case like this one, so this counts as unchecked.", "On 14 measured vertical detachment energies (two thirds of them of metal halides' closed-shell anions), ωB97M-V is off by a mean of 0.13 eV (2.7%), but that is too few to judge. It gave no value for 1 more. Its mean signed error is -2.0%, and its largest is 0.22 eV. Its differences between related molecules are 17% off, and 5 of the 5 that are clearly not zero have the right sign. The other methods' mean errors are PBE0-D3(BJ) 11.1% on 14, r²SCAN-D4 15.0% on 14, B2GP-PLYP-D3(BJ) 5.4% on 14, CCSD(T) 1.2% on 14.", "On 16 measured thresholds of dissociative ionisation (of halomethanes, three hydrides and three carbonyls), ωB97M-V is off by a mean of 0.25 eV (2.1%), which passes the limit of 3% that was set beforehand, as do its trends. It had no case like this one, so this counts as unchecked.", "Vertical affinities and the other thresholds have no check of their own."], "check_of_the_search": "120 of these molecules, of up to 25 atoms, were drawn at random and calculated again from other starts, with twice the search. Of 63 main-group ones, 59 kept their ionisation energies and adiabatic affinity within 0.05 eV (about 0.5% of an ionisation energy), and in 1 a value changed by over 0.2 eV or only one search found the ion. Of 57 with a transition metal, 54 kept their ionisation energies and adiabatic affinity within 0.05 eV (about 0.5% of an ionisation energy), and in none a value changed by over 0.2 eV or only one search found the ion.", "check_in_a_second_code": "Psi4 1.11 repeated ωB97M-V's single points for 56 small molecules drawn at random, from its own first guess and with no search for the electronic state. Of 99 adiabatic ionisation energies and affinities, 88 agree within 0.02 eV (about 0.2% of an ionisation energy, or 1% of an affinity), and 9 differ by over 0.1 eV. In 8 of those Psi4's total energies are the higher, as they would be if it stopped in a higher state. The median difference is 0.3 meV. ", "doubts": ["Some of these results are doubtful; see the notes after them."], "ionisation": {"vertical_ionisation_energy": {"eV": {"ωB97M-V": 7.54, "PBE0-D3(BJ)": 7.52, "r²SCAN-D4": 7.49, "B2GP-PLYP-D3(BJ)": 7.59}, "agreement": "They agree on its sign, and span 0.10 eV (1% of ωB97M-V's).", "of_which_eV": {"spin–orbit": -0.03}}, "adiabatic_ionisation_energy": {"eV": {"ωB97M-V": 7.17, "PBE0-D3(BJ)": 7.23, "r²SCAN-D4": 7.26, "B2GP-PLYP-D3(BJ)": 7.36}, "agreement": "They agree on its sign, and span 0.19 eV (3% of ωB97M-V's).", "of_which_eV": {"zero-point": 0.0, "spin–orbit": -0.03}}, "the_ion's_relaxation_from_the_neutral's_structure_in_ωB97M-V_eV": -0.36, "the_orbital_that_is_emptied_in_ωB97M-V": {"percent_on": {"C 2p": 56, "Ir 5d": 27, "O 2p": 13}, "rms_radius_Å": 2.1, "without_that_electron_it_is_a": "doublet"}}, "attachment": {"adiabatic_electron_affinity": {"eV": {"ωB97M-V": 0.07, "PBE0-D3(BJ)": 0.23, "r²SCAN-D4": 0.45, "B2GP-PLYP-D3(BJ)": 0.31}, "agreement": "They agree on its sign, and span 0.38 eV (543% of ωB97M-V's).", "of_which_eV": {"zero-point": 0.13, "spin–orbit": 0.0}}, "anion's_vertical_detachment_energy": {"eV": {"ωB97M-V": 1.17, "PBE0-D3(BJ)": 1.27, "r²SCAN-D4": 1.32, "B2GP-PLYP-D3(BJ)": 1.28}, "agreement": "They agree on its sign, and span 0.15 eV (13% of ωB97M-V's).", "of_which_eV": {"spin–orbit": 0.01}}, "the_extra_electron's_orbital_in_the_relaxed_anion_in_ωB97M-V": {"percent_on": {"C 2p": 42, "Ir 5d": 25, "O 2p": 12, "C 2s": 11, "beyond the free atoms' filled and partly filled shells": 8}, "rms_radius_Å": 2.3, "without_that_electron_it_is_a": "singlet"}, "notes": ["At the neutral's structure, Ir(MeCp)(CO)2⁻ isn't bound in these calculations, so no vertical affinity is given.", "With its dipole of 3.9 D in ωB97M-V, the neutral may hold an electron very weakly at its own structure, farther out than these bases reach."]}, "breaking": {"a_threshold_is": "The least energy that an electron has to bring, for two parts at rest in their lowest forms. An ion can appear later than that, since no barrier or rate of breaking is calculated, and attachment happens only at the molecule's resonances, which aren't calculated either. A negative threshold means that the step gives out energy. To break a bond into neutrals or an ion pair, an electron usually has to excite the molecule first, which can take several eV more than the energy given. Only the breaks that are listed were calculated, and another, such as one within a ligand or the loss of H2 or HX, may need less.", "breaks": [{"parts": [{"species": "Ir(CO)2", "name": "dicarbonyliridium", "spins": {"Ir(CO)2": "doublet", "Ir(CO)2⁺": "singlet", "Ir(CO)2⁻": "singlet"}, "in_ωB97M-V_eV": {"adiabatic ionisation energy": 8.48, "adiabatic electron affinity": 1.62}}, {"species": "MeCp", "name": "methylcyclopentadienyl radical", "spins": {"MeCp": "doublet", "MeCp⁺": "triplet", "MeCp⁻": "singlet"}, "in_ωB97M-V_eV": {"adiabatic ionisation energy": 8.0, "adiabatic electron affinity": 1.6}}], "thresholds": [{"bond dissociation energy at 0 K": "Ir(MeCp)(CO)2 → Ir(CO)2 + MeCp", "eV": {"ωB97M-V": 3.99, "PBE0-D3(BJ)": 4.1, "r²SCAN-D4": 4.04, "B2GP-PLYP-D3(BJ)": 4.39}, "agreement": "They agree on its sign, and span 0.40 eV (10% of ωB97M-V's).", "of_which_eV": {"zero-point": -0.18, "spin–orbit": -0.24}}, {"dissociative ionisation": "e⁻ + Ir(MeCp)(CO)2 → Ir(CO)2⁺ + MeCp + 2 e⁻", "eV": {"ωB97M-V": 12.48, "PBE0-D3(BJ)": 12.55, "r²SCAN-D4": 12.55, "B2GP-PLYP-D3(BJ)": 12.92}, "agreement": "They agree on its sign, and span 0.44 eV (4% of ωB97M-V's).", "of_which_eV": {"zero-point": -0.15, "spin–orbit": 0.04}, "dissociation_energy_of_Ir(MeCp)(CO)2⁺_into_these_in_ωB97M-V_eV": 5.31}, {"dissociative ionisation": "e⁻ + Ir(MeCp)(CO)2 → Ir(CO)2 + MeCp⁺ + 2 e⁻", "eV": {"ωB97M-V": 12.0, "PBE0-D3(BJ)": 12.0, "r²SCAN-D4": 11.88, "B2GP-PLYP-D3(BJ)": 12.27}, "agreement": "They agree on its sign, and span 0.39 eV (3% of ωB97M-V's).", "of_which_eV": {"zero-point": -0.15, "spin–orbit": -0.24}, "dissociation_energy_of_Ir(MeCp)(CO)2⁺_into_these_in_ωB97M-V_eV": 4.82}, {"dissociative attachment": "e⁻ + Ir(MeCp)(CO)2 → Ir(CO)2⁻ + MeCp", "eV": {"ωB97M-V": 2.37, "PBE0-D3(BJ)": 2.06, "r²SCAN-D4": 1.78, "B2GP-PLYP-D3(BJ)": 2.02}, "agreement": "They agree on its sign, and span 0.59 eV (25% of ωB97M-V's).", "of_which_eV": {"zero-point": -0.19, "spin–orbit": 0.05}, "dissociation_energy_of_Ir(MeCp)(CO)2⁻_into_these_in_ωB97M-V_eV": 2.44}, {"dissociative attachment": "e⁻ + Ir(MeCp)(CO)2 → Ir(CO)2 + MeCp⁻", "eV": {"ωB97M-V": 2.39, "PBE0-D3(BJ)": 2.55, "r²SCAN-D4": 2.53, "B2GP-PLYP-D3(BJ)": 2.74}, "agreement": "They agree on its sign, and span 0.35 eV (15% of ωB97M-V's).", "of_which_eV": {"zero-point": -0.2, "spin–orbit": -0.24}, "dissociation_energy_of_Ir(MeCp)(CO)2⁻_into_these_in_ωB97M-V_eV": 2.46}, {"ion pair": "e⁻ + Ir(MeCp)(CO)2 → Ir(CO)2⁻ + MeCp⁺ + e⁻", "eV": {"ωB97M-V": 10.37, "PBE0-D3(BJ)": 9.96, "r²SCAN-D4": 9.62, "B2GP-PLYP-D3(BJ)": 9.9}, "agreement": "They agree on its sign, and span 0.75 eV (7% of ωB97M-V's).", "of_which_eV": {"zero-point": -0.15, "spin–orbit": 0.05}}]}, {"parts": [{"species": "Ir(MeCp)(CO)", "name": "carbonyl(methylcyclopentadienyl)iridium", "spins": {"Ir(MeCp)(CO)": "triplet", "Ir(MeCp)(CO)⁺": "doublet", "Ir(MeCp)(CO)⁻": "doublet"}, "in_ωB97M-V_eV": {"adiabatic ionisation energy": 6.69, "adiabatic electron affinity": 1.48}}, {"species": "CO", "name": "carbon monoxide", "spins": {"CO": "singlet", "CO⁺": "doublet"}, "in_ωB97M-V_eV": {"adiabatic ionisation energy": 14.21}, "notes": ["No form of CO⁻ was found that holds its electron and lies less than 1 eV above CO, in ωB97X-D3(BJ) and without zero-point energy."]}], "thresholds": [{"bond dissociation energy at 0 K": "Ir(MeCp)(CO)2 → Ir(MeCp)(CO) + CO", "eV": {"ωB97M-V": 2.8, "PBE0-D3(BJ)": 3.08, "r²SCAN-D4": 3.09, "B2GP-PLYP-D3(BJ)": 3.22}, "agreement": "They agree on its sign, and span 0.42 eV (15% of ωB97M-V's).", "of_which_eV": {"zero-point": -0.13, "spin–orbit": -0.07}}, {"dissociative ionisation": "e⁻ + Ir(MeCp)(CO)2 → Ir(MeCp)(CO)⁺ + CO + 2 e⁻", "eV": {"ωB97M-V": 9.49, "PBE0-D3(BJ)": 9.82, "r²SCAN-D4": 9.96, "B2GP-PLYP-D3(BJ)": 9.91}, "agreement": "They agree on its sign, and span 0.47 eV (5% of ωB97M-V's).", "of_which_eV": {"zero-point": -0.11, "spin–orbit": -0.07}, "dissociation_energy_of_Ir(MeCp)(CO)2⁺_into_these_in_ωB97M-V_eV": 2.32}, {"dissociative ionisation": "e⁻ + Ir(MeCp)(CO)2 → Ir(MeCp)(CO) + CO⁺ + 2 e⁻", "eV": {"ωB97M-V": 17.01, "PBE0-D3(BJ)": 17.05, "r²SCAN-D4": 16.92, "B2GP-PLYP-D3(BJ)": 17.24}, "agreement": "They agree on its sign, and span 0.32 eV (2% of ωB97M-V's).", "of_which_eV": {"zero-point": -0.12, "spin–orbit": -0.07}, "dissociation_energy_of_Ir(MeCp)(CO)2⁺_into_these_in_ωB97M-V_eV": 9.84}, {"dissociative attachment": "e⁻ + Ir(MeCp)(CO)2 → Ir(MeCp)(CO)⁻ + CO", "eV": {"ωB97M-V": 1.32, "PBE0-D3(BJ)": 1.57, "r²SCAN-D4": 1.54, "B2GP-PLYP-D3(BJ)": 1.45}, "agreement": "They agree on its sign, and span 0.25 eV (19% of ωB97M-V's).", "of_which_eV": {"zero-point": -0.18, "spin–orbit": -0.04}, "dissociation_energy_of_Ir(MeCp)(CO)2⁻_into_these_in_ωB97M-V_eV": 1.38}, {"ion pair": "e⁻ + Ir(MeCp)(CO)2 → Ir(MeCp)(CO)⁻ + CO⁺ + e⁻", "eV": {"ωB97M-V": 15.53, "PBE0-D3(BJ)": 15.55, "r²SCAN-D4": 15.37, "B2GP-PLYP-D3(BJ)": 15.48}, "agreement": "They agree on its sign, and span 0.18 eV (1% of ωB97M-V's).", "of_which_eV": {"zero-point": -0.18, "spin–orbit": -0.04}}]}], "notes": ["In ωB97M-V the lowest dissociative ionisation here is e⁻ + Ir(MeCp)(CO)2 → Ir(MeCp)(CO)⁺ + CO + 2 e⁻, at 9.49 eV. It's the lowest in the other methods too.", "In ωB97M-V the lowest dissociative attachment here is e⁻ + Ir(MeCp)(CO)2 → Ir(MeCp)(CO)⁻ + CO, at 1.32 eV. It's the lowest in the other methods too."]}, "structures": [{"species": "Ir(MeCp)(CO)2", "spin": "singlet", "in_ωB97X-D3(BJ)": {"parts": [{"part": "Ir", "count": 1, "Hirshfeld_charge_e": 0.04}, {"part": "MeCp", "count": 1, "distances_Å": {"Ir–C": [2.24, 2.246, 2.28, 2.284, 2.285]}, "Hirshfeld_charge_e": 0.06}, {"part": "CO", "count": 2, "distances_Å": {"Ir–C": 1.857}, "Hirshfeld_charge_e": -0.05}], "angles_degrees": {"C–Ir–C": [89], "C–Ir–MeCp": [135, 136]}, "zero_point_energy_eV": 3.549, "atoms_Å": "Ir 0.000 0.000 0.000; C 0.873 -1.907 0.907; C 1.716 -0.776 1.223; C 3.170 -0.643 0.867; C 0.967 0.112 2.061; C -0.354 -0.419 2.172; C -0.399 -1.687 1.487; H 1.172 -2.770 0.314; H 3.796 -1.143 1.624; H 3.382 -1.104 -0.108; H 3.469 0.414 0.820; H 1.334 1.035 2.506; H -1.175 0.026 2.733; H -1.262 -2.348 1.421; C 0.821 0.476 -1.596; O 1.364 0.759 -2.570; C -1.575 0.796 -0.592; O -2.556 1.286 -0.937"}}, {"species": "Ir(MeCp)(CO)2⁺", "spin": "doublet", "⟨S²⟩_in_ωB97M-V": 0.76, "starts_relaxed": {"by the learned potential": 26, "by DFT": 3}, "in_ωB97X-D3(BJ)": {"parts": [{"part": "Ir", "count": 1, "Hirshfeld_charge_e": 0.21, "Hirshfeld_spin": 0.5}, {"part": "MeCp", "count": 1, "distances_Å": {"Ir–C": [2.202, 2.202, 2.225, 2.226, 2.266]}, "Hirshfeld_charge_e": 0.5, "Hirshfeld_spin": 0.31}, {"part": "CO", "count": 2, "distances_Å": {"Ir–C": 1.93}, "Hirshfeld_charge_e": 0.14, "Hirshfeld_spin": 0.09}], "angles_degrees": {"C–Ir–C": [94], "C–Ir–MeCp": [131]}, "zero_point_energy_eV": 3.552, "atoms_Å": "Ir 0.000 0.000 0.000; C 0.598 1.675 1.299; C -0.360 2.206 0.371; C -0.132 3.303 -0.617; C -1.566 1.448 0.546; C -1.389 0.540 1.653; C -0.050 0.681 2.118; H 1.622 2.029 1.419; H 0.921 3.354 -0.923; H -0.395 4.265 -0.146; H -0.764 3.178 -1.507; H -2.491 1.596 -0.013; H -2.138 -0.143 2.053; H 0.406 0.125 2.938; C -1.012 -1.272 -1.040; O -1.647 -2.006 -1.620; C 1.638 -1.014 -0.097; O 2.609 -1.594 -0.104"}}, {"species": "Ir(MeCp)(CO)2⁻", "spin": "doublet", "⟨S²⟩_in_ωB97M-V": 0.76, "starts_relaxed": {"by the learned potential": 22, "by DFT": 3}, "in_ωB97X-D3(BJ)": {"parts": [{"part": "Ir", "count": 1, "Hirshfeld_charge_e": 0.0, "Hirshfeld_spin": 0.32}, {"part": "MeCp", "count": 1, "distances_Å": {"Ir–C": [2.385, 2.409, 2.525, 2.563, 2.666]}, "Hirshfeld_charge_e": -0.45, "Hirshfeld_spin": 0.24}, {"part": "CO", "count": 1, "distances_Å": {"Ir–C": 1.814}, "Hirshfeld_charge_e": -0.27, "Hirshfeld_spin": 0.14}, {"part": "CO", "count": 1, "distances_Å": {"Ir–C": 1.849}, "Hirshfeld_charge_e": -0.29, "Hirshfeld_spin": 0.3}], "angles_degrees": {"C–Ir–C": [98], "C–Ir–MeCp": [126, 136]}, "zero_point_energy_eV": 3.42, "atoms_Å": "Ir 0.000 0.000 0.000; C 1.571 -0.878 1.825; C 0.542 -0.266 2.597; C 0.690 0.967 3.439; C -0.686 -0.904 2.255; C -0.409 -1.945 1.318; C 0.994 -1.927 1.049; H 2.625 -0.593 1.831; H 1.676 1.003 3.931; H 0.591 1.876 2.815; H -0.083 1.013 4.223; H -1.667 -0.656 2.664; H -1.132 -2.653 0.912; H 1.532 -2.611 0.393; C -0.427 -0.350 -1.728; O -0.707 -0.404 -2.866; C 0.037 1.845 -0.114; O -0.013 2.963 -0.477"}}], "notes_on_the_results": {"doubts": ["ωB97M-V lies 0.41 eV outside the other functionals' range for e⁻ + Ir(MeCp)(CO)2 → Ir(CO)2⁻ + MeCp⁺ + e⁻ (and over 0.3 eV for 2 more thresholds), so the main value is unsure. In smaller compounds of transition metals where it did so, CCSD(T) usually lay towards the others.", "The triplet of Ir(CO)2⁺ lies too close to its singlet to be sure of its spin.", "The methods disagree on the spin of MeCp⁺: the singlet is lower in ωB97M-V, by up to 0.04 eV. The relaxed MeCp⁺ is taken as the triplet in every method.", "The singlet of Ir(MeCp)(CO) lies too close to its triplet to be sure of its spin."]}, "run_times": ["ωB97X-D3(BJ) relaxations of a neutral species, with its vibrations, and its single points in four functionals and with spin–orbit coupling, and its ions at that structure, its Hartree–Fock orbitals and its dipole in small fields, in PySCF (18 atoms): 1,783 s on 16 vCPUs (Intel Xeon).", "search over the ions' shapes, conformers and spins, with the learned potential OrbMol-v2, 4 runs (5 to 18 atoms): 35 to 165 s each on 4 vCPUs (AMD EPYC).", "ωB97X-D3(BJ) relaxations of a cation, with its vibrations, and its single points in four functionals and with spin–orbit coupling, in PySCF (18 atoms): 1,329 s on 16 vCPUs (AMD EPYC).", "ωB97X-D3(BJ) relaxations of an anion, with its vibrations, and its single points in four functionals and with spin–orbit coupling, in PySCF (18 atoms): 3,529 s on 16 vCPUs (AMD EPYC).", "ωB97X-D3(BJ) relaxations of a neutral species, with its vibrations, and its single points in four functionals and with spin–orbit coupling, and its ions at that structure, its Hartree–Fock orbitals and its dipole in small fields, in PySCF, 3 runs (2 to 13 atoms): 21 to 746 s each on 4 vCPUs (AMD EPYC).", "ωB97X-D3(BJ) relaxations of a cation, with its vibrations, and its single points in four functionals and with spin–orbit coupling, in PySCF, 3 runs (2 to 13 atoms): 26 to 709 s each on 4 vCPUs (AMD EPYC).", "ωB97X-D3(BJ) relaxations of an anion, with its vibrations, and its single points in four functionals and with spin–orbit coupling, in PySCF, 2 runs (5 to 13 atoms): 534 to 596 s each on 4 vCPUs (AMD EPYC).", "ωB97X-D3(BJ) relaxations of a neutral species, with its vibrations, and its single points in four functionals and with spin–orbit coupling, and its ions at that structure, its Hartree–Fock orbitals and its dipole in small fields, in PySCF (16 atoms): 3,152 s on 8 vCPUs (Intel Xeon).", "ωB97X-D3(BJ) relaxations of a cation, with its vibrations, and its single points in four functionals and with spin–orbit coupling, in PySCF (16 atoms): 2,086 s on 8 vCPUs (AMD EPYC).", "ωB97X-D3(BJ) relaxations of an anion, with its vibrations, and its single points in four functionals and with spin–orbit coupling, in PySCF (16 atoms): 2,966 s on 8 vCPUs (Intel Xeon).", "ωB97X-D3(BJ) relaxations of an anion, in PySCF (2 atoms): 14 s on 4 vCPUs (AMD EPYC)."]}